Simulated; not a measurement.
{"formula": "Cs2FeO4", "space_group": "Pnma", "property": "magnetic ground state among collinear orders", "method": {"name": "r²SCAN+U (U = 2.5 eV on Fe)", "program": "dft", "known_error": "On oxides and halides with a U in our tests, it told rightly whether a magnet has a net moment or is an antiferromagnet in 158 of 184, missed measured ordered moments by 0.3 μB on average, and gave an order to 10 of 11 that really have none. Its competing phases and elements may have used one too. Put on one zero, their energies agreed within 0.13 meV per atom in nine of ten, but about one magnetic run in fifty ended in another state."}, "notes": ["The moments are spins alone, and a site's is that within a sphere whose radius is about 0.4 of its atom's shortest bond.", "A label such as O1 counts that element's sites, in the structure's order.", "In our tests on oxides, the gap in r²SCAN with a U missed measured ones by 0.5 eV on average, and was about as often too wide as too narrow."], "caution": "Some of these results are doubtful; see the notes after them.", "values": {"magnetic_order": "ferromagnetic", "kind_of_order_is_decided_in_this_method": false, "net_moment_μB_per_formula_unit": 2.0, "magnetisation_T": 0.16, "site_moments_μB": {"Fe": 1.43, "O1": 0.07, "O2": 0.08, "O3": 0.07}, "list_of_orders": [{"order": "spins opposed in half of the Fe–Fe pairs at 5.40 Å and all at 5.64 Å", "energy_meV_per_magnetic_atom": -0.4}, {"order": "spins opposed in half of the Fe–Fe pairs at 5.40 Å and half at 5.64 Å", "energy_meV_per_magnetic_atom": -0.2}, {"order": "spins opposed in all of the Fe–Fe pairs at 5.40 Å and half at 5.64 Å", "energy_meV_per_magnetic_atom": -0.1}, {"order": "parallel spins", "energy_meV_per_magnetic_atom": 0}]}, "structure": {"cell": {"a": 8.429, "b": 6.274, "c": 11.113}, "sites": [["Cs", "4c", 0.0152, 0.25, 0.1939], ["Cs", "4c", 0.3338, 0.25, 0.9087], ["Fe", "4c", 0.2625, 0.25, 0.5811], ["O", "4c", 0.2038, 0.25, 0.4397], ["O", "4c", 0.4564, 0.25, 0.5891], ["O", "8d", 0.1916, 0.036, 0.6473]], "relaxed_in": "r²SCAN+U (U = 2.5 eV on Fe)", "starting_structure": "a calculated one from the Materials Project"}, "ground_state": {"method": "r²SCAN+U", "program": "dft", "energy_above_hull_meV_per_atom": 45}, "notes_on_the_results": {"notes": ["By their coarse meshes of k-points, the list's energies can be several meV off.", "The lowest orders that were compared lie within 1 meV per magnetic atom of each other, so in this method the crystal would order only below about 10 K, if at all, unless other pairs of spins couple more strongly.", "The magnetic order is undecided, since the lowest states are too close to rank with confidence. One of them has opposed spins and no net moment, and the values are for another.", "No state is clearly lower than this one, of those found from 16 collinear starts. The list's distances and energies, per Fe, are from rougher runs with fewer k-points, on the structure relaxed from parallel spins. With the full k-points, and relaxed only where that promised a gain, the best other state lies 0.4 meV per Fe lower. That is so slight that parallel spins are shown by convention. The gap depends on the order: in r²SCAN+U and on the same k-points, another state, with opposed spins and no net moment, has a gap that is 0.14 eV wider. The list leaves out further states, from 0.0 up.", "The electrons with a U may settle in several states, and this is the lowest that a search found in this cell."]}}